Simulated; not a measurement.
{"formula": "ZnSnSb2", "space_group": "I-42d", "property": "point defect", "of": {"defect": "Sb on Zn's site"}, "method": {"name": "r²SCAN+rVV10 supercell at one k-point, searched from several starting structures in PBEsol, corrected for its size, and set against HSE06's band edges", "program": "VASP 6.6.1, with our DFT code for the band edges and the permittivity, and pydefect 0.10.1 for the correction", "known_error": "This sort of defect wasn't checked systematically, but donors' levels deeper than 0.1 eV were 0.4 eV from measured ones on average, and anion vacancies' 0.6 eV; formation energies were 0.5 eV off for Schottky and Frenkel pairs, nearly all in halides, and a like calculation of neutral oxygen vacancies was 0.8 eV off."}, "notes": ["Charges from +3 to +1 were calculated, in a supercell of 48 atoms whose images lie 11.8 Å apart. There, at one mean-value k-point, away from Γ, VASP relaxed seven defect structures with PBEsol, and then, with r²SCAN+rVV10, the best at each charge that the defect held. A relaxation stops, often at its first step in the second functional, once it is predicted to gain under 4 meV more in the first or 8 meV in the second, and that gain is counted. One that runs out of steps may have up to 50 meV left. The size correction (after Kumagai and Oba) uses a static permittivity of 15.2 to 15.4 by axis, from our DFT code's perturbation theory with r²SCAN. That functional gives this crystal a direct gap of only 0.26 eV, so the permittivity is a rough one, from a coarse k-mesh that avoids the points of high symmetry.", "The remaining notes are on the crystal's structure and ground state.", "With spin–orbit coupling a gap in r²SCAN+rVV10 is usually too narrow, so it needn't be nearer the real one than the gap without."], "caution": "Some of these results are doubtful; see the notes after them.", "values": {"host_band_gap_eV": 0.57, "stable_charges": [2, 1, 0], "further_charges_may_be_stable": true, "transition_levels": [{"charges": "+2/+1", "above_valence_band_eV": null, "below_conduction_band_eV": null}, {"charges": "+1/0", "above_valence_band_eV": null, "below_conduction_band_eV": null}], "formation_energy_with_fermi_level_at_valence_band_top_eV": {"+2": 1.36, "+1": null, "0": null}, "formation_energy_with_fermi_level_in_mid_gap_eV": 1.94, "growth_for_these_energies": {"favours_the_defect": "most", "chemical_potentials_from_elements_at_0_K_eV": {"Sb": 0.0, "Zn": -0.32}, "in_equilibrium_with": ["elemental Sb", "solid SnSb from the Materials Project"]}, "opposite_growth": {"chemical_potentials_from_elements_at_0_K_eV": {"Sb": -0.17, "Zn": 0.0}, "in_equilibrium_with": ["elemental Sn", "elemental Zn"], "adds_to_formation_energy_eV": 0.48}, "unpaired_electrons": {"+2": 1, "+1": 0}}, "structure": {"cell": {"a": 6.277, "c": 12.607}, "sites": [["Zn", "4a", 0, 0, 0], ["Sn", "4b", 0, 0, 0.5], ["Sb", "8d", 0.2234, 0.25, 0.125]], "relaxed_in": "r²SCAN+rVV10", "starting_structure": "a calculated one from the Materials Project"}, "ground_state": {"method": "r²SCAN+rVV10", "program": "our DFT code", "energy_above_hull_meV_per_atom": 0, "magnetic_order": "none"}, "notes_on_the_results": {"notes": ["Aligned by the mean electrostatic potential, HSE06's valence-band top lies 0.15 eV below r²SCAN+rVV10's, and its conduction-band bottom 0.19 eV above r²SCAN+rVV10's, whose gap is 0.24 eV with the supercell's settings. Spin–orbit coupling is left out, and may narrow that gap by up to a few tenths of an eV. Unless it is said below, a deep level stays put while those edges move, so its depth changes by that edge's shift.", "The level (+1/0) is shallow: no supercell had that charge, and a hydrogen-like model with a calculated band mass of 0.053 free-electron masses binds it by under 0.01 eV. At a charge of +1 the electron has a wide orbital made of the band's own states, so that electron's energy is counted from the conduction-band bottom, and moves with it from r²SCAN to HSE06. It isn't clear whether one of its orbitals shifts with a band edge from r²SCAN to HSE06, which leaves its level (+2/+1) unsettled.", "At a charge of +2, with one unpaired electron and 66% of the atoms' spin on five Sb, it has 4 Sb at 2.90 Å, where Zn had 4 Sb at 2.63 Å. At a charge of +1, it has 4 Sb at 2.93 Å, where Zn had 4 Sb at 2.63 Å.", "At a charge of +1 the defect can capture a hole from the valence-band top, which frees 0.42 eV. Its luminescence isn't settled, since its level (+2/+1) turns on whether one of its orbitals moves with a band edge, which is in doubt, so these numbers are only for information. The atoms then move, by 2.3 amu^½ Å in mass-weighted distance, and give 0.05 eV to phonons, so the emission peaks at 0.37 eV. They relax too little within the cell for the phonons' energy to be told from noise, but by a classical estimate the band is 0.12 eV wide at half its height at 300 K. As it came, that energy is 16 meV, for a Huang–Rhys factor of 2.9, which is only for information. The two states' parabolas cross 0.71 eV up, which is the classical barrier to capture without light. Any error in HSE06's gap passes into these energies.", "No run was made at a charge of 0, so a deeper state there isn't ruled out. No run was made at a negative charge, since the search stops where PBEsol shows no level of the defect's own for more electrons, so such a state isn't ruled out.", "These numbers aren't settled, and are only for information. With the Fermi level at the valence-band top, the formation energy came out at 1.64 eV at a charge of +3, 1.78 eV at +1 and 2.35 eV at 0. Counted from the valence-band top, the runs put the level (+2/+1) at 0.42 eV and the level (+1/0) at 0.57 eV.", "With so narrow a gap in r²SCAN the bands are far from parabolic, so the band mass is rough, and so is a shallow level's depth. Only the nearest neighbours are listed, so longer bonds may be left out.", "The remaining notes are on the crystal's structure and ground state.", "In r²SCAN+rVV10, a gap as narrow as this crystal's is often half the real one, or less."]}, "run_times": {"this_property": ["Our DFT code, r²SCAN single point, 2 runs (8 atoms): 7 s (36 k-points) and 10 s (147 k-points) on 4 vCPUs (AMD EPYC).", "Our DFT code, r²SCAN single point with band energies, 5 runs (8 atoms): from 10 s (75 k-points, bands at 4 k-points) to 23 s (5×5×5 k-mesh, bands at 61 k-points) on 4 vCPUs (AMD EPYC), summing to 68 s.", "Our DFT code, HSE06 single point with band energies, 2 runs (8 atoms, 75 k-points, bands at 3 k-points): 73 s to 1.9 min each on 16 vCPUs (AMD EPYC).", "Our DFT code, r²SCAN DFPT permittivity and Born charges with their ground state (8 atoms, 32 k-points): 4.1 min on 4 vCPUs (AMD EPYC).", "Our DFT code, r²SCAN DFPT Γ-point phonons with their ground state (8 atoms, 32 k-points): 21 min on 4 vCPUs (AMD EPYC).", "pydefect, finite-size charge corrections, 12 runs: 1 to 2 s each on 4 vCPUs (Intel Xeon), summing to 23 s.", "Its runs, timed or not, include those on the perfect crystal, and any on an element, but not those behind its hull of competing phases."]}}